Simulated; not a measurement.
{"what": "Modifying a surface, as before an etch: added HCl, on α-cristobalite SiO₂(101) with 4.9 single silanols per nm²", "coverage": "8 HCl molecules in the cell, which is 4.9 per nm², or 2 for each (1×1) cell of the unreconstructed face", "series": "The coverage changes, through 1, 2, 4, 6 and 8 in the cell.", "method": "Plane-wave PAW DFT in our DFT code, with a smooth cutoff centred on 570 eV, a Γ-centred 2×2 mesh, a dipole correction, and Gaussian smearing of 0.02 eV, extrapolated to zero. Slabs and gases were relaxed in r²SCAN+rVV10. RPBE, rev-vdW-DF2 and HSE06 are single points on the r²SCAN+rVV10 structures and lattice, and of those only rev-vdW-DF2 has dispersion. The cell keeps the untreated lattice, so a modified layer can be strained. Energies have no zero-point, thermal or spin–orbit terms, and none is a barrier. Each slab's energy had a search for lower electronic states, spin-polarised ones included (a lighter one in HSE06). Each gas is the lowest of a few shapes, in each functional's own lowest spin, which needn't be the measured ground state.", "starting_surface": "H₁₆O₆₄Si₃₂, over 163.2 Å². The slab was cut from the bulk crystal, with two sheets of tetrahedra. Its lowest layers are held at the bulk's places, and their cut bonds are capped with H. Its top was annealed with the learned potential PET-MAD-S 1.6, and r²SCAN+rVV10 then chose among several forms.", "search": "Basin hopping with short anneals, on the learned potentials PET-MAD-XS and PET-MAD-S (1.6), which have no spin, tried 16,813 structures, with the added atoms on the surface, in its bonds and beneath it. From the lowest, 200 more were tried on another learned potential. The lowest structures with other added elements were also tried here, first on a learned potential. The surface's own atoms could move, but none was added or lost. A structure didn't count if a molecule had come off (but for a hydride that hydrogen bonds hold), if two like added atoms had bonded, if one lay among the held atoms, or if it stood over 6 Å above the starting top. DFT calculated 20 of them and relaxed 16, with PET-MAD-S choosing the optimiser's steps. The lowest in this cell needn't be the real surface's form, nor one that it can reach.", "known_errors": "This surface's values haven't been checked against measurements. On elemental metals, r²SCAN+rVV10 overbound 14 measured adatoms by a mean 12% of their bonds (0.41 eV), and RPBE erred by 5%. Against nine measured enthalpies of reactions among main-group gases, the bare electronic energies were off by a mean 2% (0.16 eV) in r²SCAN+rVV10, 8% in RPBE, 5% in rev-vdW-DF2 and 2% in HSE06. Against four of tungsten's fluorides, which also lack spin–orbit coupling, r²SCAN+rVV10 overbound by a mean 7% (0.9 eV). Removal energies haven't been checked against measurements, and aren't etch rates. They can jump by several eV between coverages, with how well the hole heals. Of about 1,600 whose remaining atoms another calculation also reached, a fifth were over 10% lower with the rest in its lowest known form. RPBE's removal energies can be far below the others'. In one test each on Si, TiN and HfO₂, relaxing the slabs in RPBE at its own volume raised them by 1, 5 and 19% (up to 0.65 eV), which closed under a fifth of that difference. A second search, twice as hard and from another seed, ended over 0.05 eV a cell above or below the first in 3 of 78 plain overlayers, and in 33 of 76 rebuilt layers. Those 33 differed by a median 3% of the mean reaction energy (0.04 eV), and four by over 10%. On the same structures and one k-point, VASP differed from our DFT code by a mean 0.7% in both 173 reaction energies (0.01 eV) and 100 removal energies (0.03 eV).", "lowest_structure_in_r²SCAN+rVV10": "The added atoms lie on the surface, and break none of its back bonds. Still whole: 4 of the 8 HCl. Formed, and still on the surface: 2 H₃O⁺.", "reaction_energies_eV (negative is downhill)": [{"reaction": "HCl(g) → HCl(surface, split or whole)", "mean_from_the_starting_surface": {"r²SCAN+rVV10": -0.54, "RPBE": -0.16, "rev-vdW-DF2": -0.5, "HSE06": -0.35}, "methods_on_its_sign": "they agree", "mean_from_6_to_8_in_the_cell": {"r²SCAN+rVV10": -0.56, "RPBE": -0.26, "rev-vdW-DF2": -0.54, "HSE06": -0.38}}], "taking_off_an_atom": {"about": "The energy to take one atom of the surface into the gas, alone or with ligands from within 5 Å. PET-MAD-S ranked up to 12 unlike atoms that have enough within that reach, mostly with only their own and the nearest others, and DFT relaxed what the easiest of those left behind. That had no further search, so each value is an upper bound on its reaction's energy in this cell. A lone atom was taken from a modified site. Bonds and moves are net changes, since a like atom can drop into the hole. Only these products were tried.", "from_this_surface": [{"leaves_as": "H₂O(g)", "its_unpaired_electrons_in_r²SCAN+rVV10": 0, "energy_eV": {"r²SCAN+rVV10": 0.97, "RPBE": 0.67, "rev-vdW-DF2": 0.93, "HSE06": 0.85}, "methods_on_the_sign": "they agree", "bonds_cut": {"Si–O": 1, "Cl–H": 1}, "net_bonds_gained_by_the_rest": {"Si–Cl": 1}, "its_ligands": "It had 1 of its 2 ligands, and took 1 from other atoms.", "atoms_tried": 10, "largest_move_of_the_rest_Å": 2.96}]}, "the_modified_layer": {"about": "All in r²SCAN+rVV10, as means over each group. For the surface's own atoms, two numbers are the values before and after the modification. Bonds are judged by distance. A back bond joins two of the starting surface's atoms, other than H and terminal groups, and counts as broken once it's 25% longer or another atom has gone into it. ICOHP (more negative for a stronger covalent bond, and not a bond energy) and the bond order ICOBI come from our DFT code's own, still provisional projection, and compare only between bonds of the same elements. Bader's charges are left out where their basins are in doubt. Löwdin's depend on the projection, and show only trends.", "added_atoms": [{"atoms": "4 Cl, bonded to 1 H", "height_over_those_Å": 0.37, "Bader_charge_e": -0.43, "Löwdin_charge_e": -0.23, "Cl–H": {"length_Å": 1.344, "ICOHP_eV": -6.91, "ICOBI": 0.76}}, {"atoms": "2 Cl, held by hydrogen bonds alone", "Bader_charge_e": -0.68, "Löwdin_charge_e": -0.5}, {"atoms": "2 Cl, bonded to 1 Si", "height_over_those_Å": 1.92, "Bader_charge_e": -0.78, "Löwdin_charge_e": -0.22, "Cl–Si": {"length_Å": 2.023, "ICOHP_eV": -8.26, "ICOBI": 0.92}}, {"atoms": "4 H, bonded to 1 Cl", "height_over_those_Å": -0.37, "Bader_charge_e": 0.38, "Löwdin_charge_e": 0.24, "H–Cl": {"length_Å": 1.344, "ICOHP_eV": -6.91, "ICOBI": 0.76}}, {"atoms": "4 H, bonded to 1 O", "height_over_those_Å": -0.39, "Bader_charge_e": 0.68, "Löwdin_charge_e": 0.41, "H–O": {"length_Å": 1.021, "ICOHP_eV": -8.38, "ICOBI": 0.64}}], "lowest_and_highest_added_atom_over_the_starting_top_Å": [-0.11, 2.07], "mean_distance_to_the_nearest_like_added_atom_Å": {"H": 2.53, "Cl": 3.56}, "the_surface's_atoms": [{"atoms": "2 O, bonded to 2 H of the added atoms", "rise_Å": 1.3, "Bader_charge_e": [-1.46, -1.25], "change_of_Löwdin_charge_e": 0.25}, {"atoms": "2 Si, bonded to 1 Cl of the added atoms", "rise_Å": -0.08, "Bader_charge_e": [3.35, 3.29], "change_of_Löwdin_charge_e": -0.17, "back_bonds_an_atom": {"before": 3.0, "kept": 3.0}, "kept_back_bonds": {"to": "O", "length_Å": [1.617, 1.612], "ICOHP_eV": [-9.0, -8.86], "ICOBI": [0.752, 0.756]}}], "broken_back_bonds_in_the_cell": 0, "held_by_hydrogen_bonds_alone": {"H₃O⁺": 2, "HCl": 4, "Cl⁻": 2}}, "levels_eV": {"about": "The edges are the highest filled and lowest empty levels on the mesh, from the vacuum over the top face. The whole slab's are often states of its untreated back. They are a thin slab's, which may be surface states, and aren't the bulk's ionisation energy or electron affinity.", "edges": {"r²SCAN+rVV10": {"before": {"whole_slab": [-8.3, -1.58]}, "after": {"whole_slab": [-7.96, -2.26]}}, "HSE06": {"before": {"whole_slab": [-9.16, -1.4]}, "after": {"whole_slab": [-8.53, -1.96]}}}, "rise_of_the_vacuum_level_over_the_held_atoms'_potential": {"r²SCAN+rVV10": 1.02, "RPBE": 1.03, "rev-vdW-DF2": 0.98, "HSE06": 1.02}}, "other_structures": {"others_that_r²SCAN+rVV10_relaxed_to_within_0.01_to_0.2_eV_a_cell": 1, "some_with_other_sites_or_bonds (which needn't be the next lowest)": [{"r²SCAN+rVV10_energy_above_this_one_eV_a_cell": 0.34, "added_atoms": "6 H bonded to 1 O; 4 Cl bonded to 1 Si; 3 Cl bonded to 1 H; 1 Cl held by hydrogen bonds alone; 1 H bonded to 1 Cl; 1 H bonded to 2 Cl. Broken bonds of the surface's own: 0."}, {"r²SCAN+rVV10_energy_above_this_one_eV_a_cell": 0.57, "added_atoms": "8 Cl bonded to 1 H; 8 H bonded to 1 Cl. Broken bonds of the surface's own: 0."}]}, "structure": {"about": "Relaxed in r²SCAN+rVV10, in Cartesian Å, and without its 56 deepest atoms.", "cell": [[12.857, 0.0, 0.0], [-2.052, 12.692, 0.0], [0.0, 0.0, 28.0]], "added": ["Cl 10.72 9.64 12.40", "Cl 5.33 3.30 12.39", "Cl 8.23 1.03 12.37", "Cl 0.77 7.38 12.36", "H 9.98 10.70 12.03", "H 4.58 4.36 12.03", "H 9.34 0.37 11.99", "H 1.89 6.72 11.99", "Cl 3.35 5.67 11.23", "Cl 8.75 12.02 11.23", "H 0.56 4.03 10.83", "H 5.96 10.38 10.83", "H 0.33 2.41 10.66", "H 5.73 8.75 10.66", "Cl 1.35 11.13 10.22", "Cl 8.81 4.79 10.22"], "others": ["O 0.89 3.13 11.14", "O 6.29 9.48 11.14", "H 5.27 12.32 11.07", "H -0.13 5.98 11.07", "H 9.35 8.76 11.03", "H 3.95 2.41 11.03", "H 1.86 2.96 10.90", "H 7.26 9.31 10.90", "H 4.45 7.11 10.47", "H 11.91 0.76 10.47", "O 3.24 2.30 10.36", "O 8.64 8.65 10.36", "O 5.14 11.66 10.35", "O -0.27 5.32 10.35", "O 4.97 7.75 9.89", "O 12.43 1.40 9.89", "Si 5.27 12.27 8.84", "Si -0.13 5.92 8.83", "Si 3.60 2.76 8.83", "Si 9.00 9.10 8.83", "O 10.36 9.95 8.83", "O 4.96 3.60 8.83", "O 8.62 0.53 8.82", "O 1.17 6.88 8.82", "O 6.02 0.42 8.39", "O 11.42 6.76 8.39", "O 2.33 3.63 8.34", "O 7.73 9.98 8.34", "Si 5.07 7.27 8.33", "Si 12.52 0.93 8.33", "Si 1.39 10.48 8.30", "Si 8.84 4.14 8.30", "O -1.46 12.31 8.20", "O 5.99 5.96 8.20", "O 2.31 9.16 8.19", "O 9.77 2.82 8.19", "O 3.72 1.49 7.83", "O 9.12 7.84 7.83", "O 5.41 11.02 7.82", "O 0.01 4.68 7.82", "O 7.36 3.77 7.78", "Si -1.58 10.76 7.78", "Si 5.88 4.41 7.78", "O -0.09 10.12 7.78", "Si 9.59 1.27 7.77", "Si 2.14 7.61 7.77", "O 11.05 0.59 7.75", "O 3.60 6.93 7.75", "O 5.75 8.45 7.47", "O 0.35 2.10 7.47", "Si 6.46 9.89 7.36", "Si 1.06 3.54 7.36", "Si 4.78 0.37 7.35", "Si 10.18 6.72 7.35", "O 2.02 11.62 7.34", "O 9.47 5.27 7.34"]}, "run_times": ["r²SCAN+rVV10 relaxation of the starting surface in our DFT code, with other functionals' single points (112 atoms): 327 s on 16 vCPUs (AMD EPYC).", "r²SCAN+rVV10 relaxations of a gas in our DFT code, with other functionals' single points, 2 runs (2 to 3 atoms): 291 to 800 s each on 8 vCPUs (AMD EPYC).", "relaxations with the treatment undone, on the learned potential PET-MAD-S (1.6): 24 s on 16 vCPUs (AMD EPYC).", "HSE06 single points in our DFT code, from r²SCAN+rVV10's states (112 atoms): 36 s on one H100.", "basin hopping on the learned potentials PET-MAD-XS and PET-MAD-S (1.6), 2 runs (128 atoms): 3,015 to 4,771 s each on 16 vCPUs (AMD EPYC).", "random changes to structures, with no calculation: 10 s on 4 vCPUs (AMD EPYC).", "relaxations with a learned potential, and not DFT, 2 runs (128 atoms): 3 to 40 s each on one shared H100.", "r²SCAN+rVV10 relaxations of a coverage's candidates in our DFT code, with other functionals' single points (128 atoms): 2,189 s on 16 vCPUs (AMD EPYC).", "r²SCAN+rVV10 relaxations of the surfaces that products leave behind, in our DFT code, with other functionals' single points, 2 runs (125 atoms): 500 to 533 s each on 16 vCPUs (AMD EPYC).", "HSE06 single points in our DFT code, from r²SCAN+rVV10's states (128 atoms): 62 s on one H200."]}